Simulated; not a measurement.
{"formula": "Fr5CuO2Se", "space_group": "P4/mmm", "property": "effective masses", "method": {"name": "r²SCAN+rVV10 without spin–orbit coupling or phonons, as the bare bands' conductivity masses, averaged over each edge's carriers at 300 K", "program": "The DFT code and BoltzTraP2 26.3.1"}, "notes": ["A carrier's mass is the harmonic mean over directions.", "The distance to the next band is the least at one k-point, among the states within 0.1 eV of the edge.", "Values are capped at 50 mₑ. A heavier mass is only rough, and the interpolation's noise can make it far too light.", "The remaining notes are on the crystal's structure and ground state.", "Nearly all the compounds of Fr from which the hull is built are copies of like elements' compounds, so a missing competing phase is likelier than usual.", "r²SCAN binds monovalent Cu in oxides too weakly against divalent Cu and the metal, by about 0.1 eV for each Cu atom in our test against measurement. So it makes Cu₂O unstable against CuO and Cu, though the real one is stable.", "r²SCAN+rVV10 puts Cu's and Ag's filled d levels too high, so such a compound's gap is typically 0.6 to 1.1 eV too narrow, and can close."], "caution": "Some of these results are doubtful; see the notes after them.", "structure": {"cell": {"a": 5.958, "c": 9.51}, "sites": [["Fr", "1a", 0, 0, 0], ["Fr", "4i", 0, 0.5, 0.2668], ["Cu", "1b", 0, 0, 0.5], ["O", "2g", 0, 0, 0.3127], ["Se", "1c", 0.5, 0.5, 0]], "relaxed_in": "r²SCAN+rVV10", "starting_structure": "a guess, made by putting other elements into another crystal's structure, with its cell estimated from like compounds, by learned potentials and a fit to DFT's volumes"}, "values": {"electron_mass_mₑ": 0.46, "electron_masses_by_direction_mₑ": {"in the ab plane": 0.5, "along c": 0.38}, "electron_density_of_states_mass_mₑ": 0.44, "effective_density_of_conduction_states_at_300_K_per_cm3": 7.4e+18, "conduction_bottom_at": "Γ", "distance_to_the_next_conduction_band_eV": 1.36, "hole_mass_mₑ": 2.5, "hole_masses_by_direction_mₑ": {"in the ab plane": 1.7, "along c": "over 50"}, "hole_density_of_states_mass_mₑ": 11, "effective_density_of_valence_states_at_300_K_per_cm3": 8.6e+20, "valence_top_at": "Z", "distance_to_the_next_valence_band_eV": 0.0}, "ground_state": {"method": "r²SCAN+rVV10", "program": "dft", "energy_above_hull_meV_per_atom": 12, "magnetic_order": "none"}, "notes_on_the_results": {"notes": ["The valence band comes within 0.02 eV of its top at Γ too.", "Holes, whose edge lies at Z: 1.66 mₑ in the ab plane and 530 along c, with a harmonic mean of 2.48. Their band comes within 0.02 eV of that edge at Γ, where the gap counts as direct. Their density-of-states mass, with all bands and valleys, is 10.6 mₑ. Two bands meet at the edge, to within 5 meV.", "The gap of these bands, 0.46 eV, is well under HSE06's with spin–orbit coupling, 1.53, so their edges may be other states than the real ones, or have other shapes."], "on_the_method": {"known_error": "These bands' gap is far from HSE06's, which our tests don't cover, and a light band's mass can then be off by a factor of two or more."}}, "run_times": {"this_property": ["r²SCAN+rVV10 single point with band energies, 3 runs (9 atoms, 64 k-points): from 67 s (bands at 29 k-points) to 78 s (bands at 24 k-points) on 4 vCPUs (Intel Xeon), summing to 3.5 min.", "r²SCAN+rVV10 single point with band energies, 4 runs (9 atoms, 64 k-points): from 42 s (bands at 108 k-points) to 75 s (bands at 320 k-points) on 16 vCPUs (Intel Xeon), summing to 3.9 min.", "BoltzTraP2, band interpolation and Boltzmann transport (9 atoms, 3 bands, 380 irreducible k-points): 6 s on 4 vCPUs (AMD EPYC).", "Together these used 77 vCPU-minutes."]}}